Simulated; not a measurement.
{"series": "A film of tetragonal (P4mm) PbTiO₃ (001), 17 cation planes thick, at the polar bulk's lattice, between Rh(001) electrodes", "what_changes": "the film's endings", "about": "These values are gathered from the members' own records, and the series may have further members that aren't given here. A pair of members is compared in the methods that have both. The methods disagree on it if two put it in opposite orders, each by more than any stated margin, and it's otherwise too close to tell if one is within that margin. Signs are counted likewise. A percentage is null where the mean size is within the margin. Agreement between methods doesn't show that they're right.", "quantities": [{"quantity": "the electron barrier at the top electrode, with the polarisation pointing towards it, with HSE06's band edges, in eV", "methods_and_checks": ["Each is a shorted, periodic stack at 0 K, relaxed in r²SCAN+rVV10 in VASP from one domain, with interfaces that the learned potential PET-MAD proposed. The other methods are single points on that structure. The electrodes are strained onto the film, by amounts and in cells that can differ between members. An alloy is one ordered arrangement. A stack with an electrode of pure Fe, Co or Ni has collinear spin, and any other has no spin, even if it's magnetic. A barrier is the distance from the Fermi level to the film's band edge, extrapolated to its outermost cations along the straight line of the electrostatic potential at its middle's atoms, whose slope is the field. In a polar (001) fluorite that line is fitted with a tail from each face, which falls to 31% a plane, so its field is the one that the middle would have without the faces' distortions. The values with HSE06's edges are r²SCAN+rVV10's, moved by HSE06's shift of the edge in the film's bulk, so for one bulk their changes are r²SCAN+rVV10's own. These ideal interfaces miss our marks against measured ones, which are rough, oxidised and full of defects. Our 52 barriers with HSE06's edges are a mean of 0.6 eV (28%) off, counting three that we couldn't calculate as wholly wrong, and their changes between electrodes 0.47 eV (94%), with 71% of signs right. In GaN the Fermi level always came out too near the valence band, by up to 1.2 eV. In our own tests, HSE06 in the whole stack differed from its edges alone by a mean of 0.15 eV, and by up to 0.7 (25%). An electrode twice as thick moved two stacks' barriers by up to 0.07 eV (3%), and Quantum ESPRESSO matched VASP's PBEsol barriers to a mean of 0.01 eV (under 1%). Faces of nearly the same energy can have very different barriers, and the search can miss a lower one. Between HfO₂, Hf₀.₅Zr₀.₅O₂ and ZrO₂ on one electrode, beyond the usual shift between those films, 30% of the barriers differed by over 0.25 eV (14% of their mean), and the worst by 2.5 eV, which can reverse the change on switching. So such a difference may come from the face that was found, and not from the film or electrode."], "members": [{"member": "ending in PbO", "HSE06's edges on r²SCAN+rVV10's line-up": 1.32}, {"member": "ending in TiO₂", "note": "It has doubts on the k-mesh. "}]}, {"quantity": "the electron barrier at the top electrode, with the polarisation pointing towards it, in eV", "methods_and_checks": ["Each is a shorted, periodic stack at 0 K, relaxed in r²SCAN+rVV10 in VASP from one domain, with interfaces that the learned potential PET-MAD proposed. The other methods are single points on that structure. The electrodes are strained onto the film, by amounts and in cells that can differ between members. An alloy is one ordered arrangement. A stack with an electrode of pure Fe, Co or Ni has collinear spin, and any other has no spin, even if it's magnetic. A barrier is the distance from the Fermi level to the film's band edge, extrapolated to its outermost cations along the straight line of the electrostatic potential at its middle's atoms, whose slope is the field. In a polar (001) fluorite that line is fitted with a tail from each face, which falls to 31% a plane, so its field is the one that the middle would have without the faces' distortions. These ideal interfaces miss our marks against measured ones, which are rough, oxidised and full of defects. Our 52 barriers with HSE06's edges are a mean of 0.6 eV (28%) off, counting three that we couldn't calculate as wholly wrong, and their changes between electrodes 0.47 eV (94%), with 71% of signs right. In GaN the Fermi level always came out too near the valence band, by up to 1.2 eV. In our own tests, HSE06 in the whole stack differed from its edges alone by a mean of 0.15 eV, and by up to 0.7 (25%). An electrode twice as thick moved two stacks' barriers by up to 0.07 eV (3%), and Quantum ESPRESSO matched VASP's PBEsol barriers to a mean of 0.01 eV (under 1%). Faces of nearly the same energy can have very different barriers, and the search can miss a lower one. Between HfO₂, Hf₀.₅Zr₀.₅O₂ and ZrO₂ on one electrode, beyond the usual shift between those films, 30% of the barriers differed by over 0.25 eV (14% of their mean), and the worst by 2.5 eV, which can reverse the change on switching. So such a difference may come from the face that was found, and not from the film or electrode."], "members": [{"member": "ending in PbO", "PBEsol": 0.64, "LDA": 0.57, "RPBE": 0.65, "TASK": 0.92}, {"member": "ending in TiO₂", "note": "It has doubts on the k-mesh. ", "r²SCAN+rVV10": -0.36, "PBEsol": -0.33, "LDA": -0.33, "RPBE": -0.34, "TASK": -0.38}]}, {"quantity": "the electron barrier at the top electrode, with the polarisation pointing away from it, with HSE06's band edges, in eV", "methods_and_checks": ["Each is a shorted, periodic stack at 0 K, relaxed in r²SCAN+rVV10 in VASP from one domain, with interfaces that the learned potential PET-MAD proposed. The other methods are single points on that structure. The electrodes are strained onto the film, by amounts and in cells that can differ between members. An alloy is one ordered arrangement. A stack with an electrode of pure Fe, Co or Ni has collinear spin, and any other has no spin, even if it's magnetic. A barrier is the distance from the Fermi level to the film's band edge, extrapolated to its outermost cations along the straight line of the electrostatic potential at its middle's atoms, whose slope is the field. In a polar (001) fluorite that line is fitted with a tail from each face, which falls to 31% a plane, so its field is the one that the middle would have without the faces' distortions. The values with HSE06's edges are r²SCAN+rVV10's, moved by HSE06's shift of the edge in the film's bulk, so for one bulk their changes are r²SCAN+rVV10's own. These ideal interfaces miss our marks against measured ones, which are rough, oxidised and full of defects. Our 52 barriers with HSE06's edges are a mean of 0.6 eV (28%) off, counting three that we couldn't calculate as wholly wrong, and their changes between electrodes 0.47 eV (94%), with 71% of signs right. In GaN the Fermi level always came out too near the valence band, by up to 1.2 eV. In our own tests, HSE06 in the whole stack differed from its edges alone by a mean of 0.15 eV, and by up to 0.7 (25%). An electrode twice as thick moved two stacks' barriers by up to 0.07 eV (3%), and Quantum ESPRESSO matched VASP's PBEsol barriers to a mean of 0.01 eV (under 1%). Faces of nearly the same energy can have very different barriers, and the search can miss a lower one. Between HfO₂, Hf₀.₅Zr₀.₅O₂ and ZrO₂ on one electrode, beyond the usual shift between those films, 30% of the barriers differed by over 0.25 eV (14% of their mean), and the worst by 2.5 eV, which can reverse the change on switching. So such a difference may come from the face that was found, and not from the film or electrode."], "members": [{"member": "ending in PbO", "HSE06's edges on r²SCAN+rVV10's line-up": 1.55}, {"member": "ending in TiO₂", "note": "It has doubts on the k-mesh. ", "HSE06's edges on r²SCAN+rVV10's line-up": 1.21}]}, {"quantity": "the electron barrier at the top electrode, with the polarisation pointing away from it, in eV", "methods_and_checks": ["Each is a shorted, periodic stack at 0 K, relaxed in r²SCAN+rVV10 in VASP from one domain, with interfaces that the learned potential PET-MAD proposed. The other methods are single points on that structure. The electrodes are strained onto the film, by amounts and in cells that can differ between members. An alloy is one ordered arrangement. A stack with an electrode of pure Fe, Co or Ni has collinear spin, and any other has no spin, even if it's magnetic. A barrier is the distance from the Fermi level to the film's band edge, extrapolated to its outermost cations along the straight line of the electrostatic potential at its middle's atoms, whose slope is the field. In a polar (001) fluorite that line is fitted with a tail from each face, which falls to 31% a plane, so its field is the one that the middle would have without the faces' distortions. These ideal interfaces miss our marks against measured ones, which are rough, oxidised and full of defects. Our 52 barriers with HSE06's edges are a mean of 0.6 eV (28%) off, counting three that we couldn't calculate as wholly wrong, and their changes between electrodes 0.47 eV (94%), with 71% of signs right. In GaN the Fermi level always came out too near the valence band, by up to 1.2 eV. In our own tests, HSE06 in the whole stack differed from its edges alone by a mean of 0.15 eV, and by up to 0.7 (25%). An electrode twice as thick moved two stacks' barriers by up to 0.07 eV (3%), and Quantum ESPRESSO matched VASP's PBEsol barriers to a mean of 0.01 eV (under 1%). Faces of nearly the same energy can have very different barriers, and the search can miss a lower one. Between HfO₂, Hf₀.₅Zr₀.₅O₂ and ZrO₂ on one electrode, beyond the usual shift between those films, 30% of the barriers differed by over 0.25 eV (14% of their mean), and the worst by 2.5 eV, which can reverse the change on switching. So such a difference may come from the face that was found, and not from the film or electrode."], "members": [{"member": "ending in PbO", "r²SCAN+rVV10": 1.03, "PBEsol": 0.86, "LDA": 0.81, "TASK": 1.25}, {"member": "ending in TiO₂", "note": "It has doubts on the k-mesh. ", "r²SCAN+rVV10": 0.69, "PBEsol": 0.51, "LDA": 0.47, "RPBE": 0.55, "TASK": 0.86}]}, {"quantity": "the upward polarisation in the film's middle, as a share of the bulk's at the same strain, after relaxing from the upward state", "methods_and_checks": ["Each is a shorted, periodic stack at 0 K, relaxed in r²SCAN+rVV10 in VASP from one domain, with interfaces that the learned potential PET-MAD proposed. The other methods are single points on that structure. The electrodes are strained onto the film, by amounts and in cells that can differ between members. An alloy is one ordered arrangement. A stack with an electrode of pure Fe, Co or Ni has collinear spin, and any other has no spin, even if it's magnetic. The barriers' changes on switching also miss our mark. Eight are a mean of 0.7 eV (130%) from measured ones, which is worse than guessing no change. SrRuO₃'s screening length on BaTiO₃ is 2.1 and 3.4 times two measured ones. An electrode twice as thick moved two stacks' changes by 0.05 eV (14 and 10%). Faces of nearly the same energy can have very different barriers, and the search can miss a lower one. Between HfO₂, Hf₀.₅Zr₀.₅O₂ and ZrO₂ on one electrode, beyond the usual shift between those films, 30% of the barriers differed by over 0.25 eV (14% of their mean), and the worst by 2.5 eV, which can reverse the change on switching. So such a difference may come from the face that was found, and not from the film or electrode."], "members": [{"member": "ending in PbO", "r²SCAN+rVV10": 0.99}, {"member": "ending in TiO₂", "note": "It has doubts on the k-mesh. "}]}, {"quantity": "the top electrode's electron barrier with the polarisation pointing away from it, less that with it pointing towards it, in eV", "methods_and_checks": ["Each is a shorted, periodic stack at 0 K, relaxed in r²SCAN+rVV10 in VASP from one domain, with interfaces that the learned potential PET-MAD proposed. The other methods are single points on that structure. The electrodes are strained onto the film, by amounts and in cells that can differ between members. An alloy is one ordered arrangement. A stack with an electrode of pure Fe, Co or Ni has collinear spin, and any other has no spin, even if it's magnetic. A barrier is the distance from the Fermi level to the film's band edge, extrapolated to its outermost cations along the straight line of the electrostatic potential at its middle's atoms, whose slope is the field. In a polar (001) fluorite that line is fitted with a tail from each face, which falls to 31% a plane, so its field is the one that the middle would have without the faces' distortions. A cubic electrode on a perovskite starts from one registry in both polarities, and otherwise each polarity has its own lowest interfaces. A change in their bonding can outweigh the imperfect screening, and reverse the sign. The barriers' changes on switching also miss our mark. Eight are a mean of 0.7 eV (130%) from measured ones, which is worse than guessing no change. SrRuO₃'s screening length on BaTiO₃ is 2.1 and 3.4 times two measured ones. An electrode twice as thick moved two stacks' changes by 0.05 eV (14 and 10%). Faces of nearly the same energy can have very different barriers, and the search can miss a lower one. Between HfO₂, Hf₀.₅Zr₀.₅O₂ and ZrO₂ on one electrode, beyond the usual shift between those films, 30% of the barriers differed by over 0.25 eV (14% of their mean), and the worst by 2.5 eV, which can reverse the change on switching. So such a difference may come from the face that was found, and not from the film or electrode."], "members": [{"member": "ending in PbO", "r²SCAN+rVV10": 0.23, "PBEsol": 0.21, "LDA": 0.23, "RPBE": 0.24, "TASK": 0.33}, {"member": "ending in TiO₂", "note": "It has doubts on the k-mesh. "}]}, {"quantity": "the top electrode's effective screening length, in Å", "methods_and_checks": ["Each is a shorted, periodic stack at 0 K, relaxed in r²SCAN+rVV10 in VASP from one domain, with interfaces that the learned potential PET-MAD proposed. The other methods are single points on that structure. The electrodes are strained onto the film, by amounts and in cells that can differ between members. An alloy is one ordered arrangement. A stack with an electrode of pure Fe, Co or Ni has collinear spin, and any other has no spin, even if it's magnetic. A barrier is the distance from the Fermi level to the film's band edge, extrapolated to its outermost cations along the straight line of the electrostatic potential at its middle's atoms, whose slope is the field. In a polar (001) fluorite that line is fitted with a tail from each face, which falls to 31% a plane, so its field is the one that the middle would have without the faces' distortions. The effective screening length is ε₀ times the barrier's change on switching, over the displacement field's. A cubic electrode on a perovskite starts from one registry in both polarities, and otherwise each polarity has its own lowest interfaces. A change in their bonding can outweigh the imperfect screening, and reverse the sign. The barriers' changes on switching also miss our mark. Eight are a mean of 0.7 eV (130%) from measured ones, which is worse than guessing no change. SrRuO₃'s screening length on BaTiO₃ is 2.1 and 3.4 times two measured ones. An electrode twice as thick moved two stacks' changes by 0.05 eV (14 and 10%). Faces of nearly the same energy can have very different barriers, and the search can miss a lower one. Between HfO₂, Hf₀.₅Zr₀.₅O₂ and ZrO₂ on one electrode, beyond the usual shift between those films, 30% of the barriers differed by over 0.25 eV (14% of their mean), and the worst by 2.5 eV, which can reverse the change on switching. So such a difference may come from the face that was found, and not from the film or electrode."], "members": [{"member": "ending in PbO", "r²SCAN+rVV10": 0.011}, {"member": "ending in TiO₂", "note": "It has doubts on the k-mesh. "}]}, {"quantity": "the field along the polarisation, in MV/cm", "methods_and_checks": ["Each is a shorted, periodic stack at 0 K, relaxed in r²SCAN+rVV10 in VASP from one domain, with interfaces that the learned potential PET-MAD proposed. The other methods are single points on that structure. The electrodes are strained onto the film, by amounts and in cells that can differ between members. An alloy is one ordered arrangement. A stack with an electrode of pure Fe, Co or Ni has collinear spin, and any other has no spin, even if it's magnetic. A barrier is the distance from the Fermi level to the film's band edge, extrapolated to its outermost cations along the straight line of the electrostatic potential at its middle's atoms, whose slope is the field. In a polar (001) fluorite that line is fitted with a tail from each face, which falls to 31% a plane, so its field is the one that the middle would have without the faces' distortions. A cubic electrode on a perovskite starts from one registry in both polarities, and otherwise each polarity has its own lowest interfaces. A change in their bonding can outweigh the imperfect screening, and reverse the sign. The barriers' changes on switching also miss our mark. Eight are a mean of 0.7 eV (130%) from measured ones, which is worse than guessing no change. SrRuO₃'s screening length on BaTiO₃ is 2.1 and 3.4 times two measured ones. An electrode twice as thick moved two stacks' changes by 0.05 eV (14 and 10%). Faces of nearly the same energy can have very different barriers, and the search can miss a lower one. Between HfO₂, Hf₀.₅Zr₀.₅O₂ and ZrO₂ on one electrode, beyond the usual shift between those films, 30% of the barriers differed by over 0.25 eV (14% of their mean), and the worst by 2.5 eV, which can reverse the change on switching. So such a difference may come from the face that was found, and not from the film or electrode."], "members": [{"member": "ending in PbO", "r²SCAN+rVV10": -0.69, "PBEsol": -0.63, "LDA": -0.69, "RPBE": -0.71, "TASK": -0.99}, {"member": "ending in TiO₂", "note": "It has doubts on the k-mesh. "}]}]}